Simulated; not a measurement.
{"material": "amorphous Al₀.₈Be₀.₂O₁.₄ on GaN", "family": "amorphous insulators on GaN and silicon carbide", "design": {"channel": "GaN", "host": "Al", "guest": "Be", "share": 0.2, "nitrogen": 0}, "what": "one periodic stack of amorphous Al₀.₈Be₀.₂O₁.₄ and GaN(0001), with two interfaces", "formula": "Al44Be11Ga120H18N120O86", "method": "Quenched from the melt with the learned potential PET-MAD, and partly relaxed in r²SCAN with the channel's inner planes held. The barriers use this stack's line-up, HSE06 edges for the channel, and dielectric-dependent PBE0 edges for the vibrating glass. The channel is two mirrored halves, whose backs are capped with hydrogen and face each other across a gap.", "check_against_measurements": {"summary": "Barriers for holes were compared with 18 photoemission values from three groups, mostly of simple oxides on GaN. A change of insulator within one group's values was 0.63 eV off, against 1.03 eV for predicting no change, but among the metal oxides alone it was hardly better than predicting no change. Barriers for electrons failed the same check (1.6 eV off, no better than no change), and oxynitrides, the interface's own dipole and the other properties are unchecked.", "properties": {"barrier for holes": {"bar": "missed, with an error in a change of 0.63 eV, where 0.5 was allowed and predicting no change gives 1.03", "least_change_taken_as_resolved": "0.65 eV"}}, "failed": {"barrier for electrons": "an error in a change of 1.63 eV, against a bar of 0.50 and 1.60 for predicting no change"}}, "known_limit": "Against 12 measured cases on GaN and SiC, ten of this method's conduction edges were within about 0.8 eV, as often high as low. MgO's was about 3 eV too low, and that of an oxide of Al and Ti 1.5 eV too high. So a change in the barrier for electrons between insulators was no better than predicting none.", "caveats": ["By our own rule, a cell is partly crystallised if its cations' strongest Bragg peak is over half a perfect crystal's. Glassy ones have 0.15 to 0.4 of it, and some lie between.", "The hybrid's gaps of these glasses can miss those of real films by about 2 eV either way. Silica's is 9.9 eV against a measured 8.9 (Afanas'ev and Stesmans, 2000), and MgO's barriers on GaN are 2.3 eV for holes and 0.1 for electrons, against a measured 1.2 and 2.8 (Supardan and colleagues, 2019)."], "against_photoemission": "This very pair wasn't compared. In the check's Al₂O₃ on GaN, the insulator's conduction edge over the channel's valence edge is 0.13 eV above the median of 3 series of measurements (whose values span 0.8 eV), and the barrier for holes is within 0.1 eV of the median of 2 series of measurements (whose values span 0.8 eV). This design may miss by another amount.", "quench_ps": 13.8, "partly_crystallised": false, "strongest_bragg_peak_of_the_cations": 0.253, "barriers_ev": {"electrons": 2.99, "holes": 1.188}, "r2scan_gap_at_one_k_point_ev": 1.792, "largest_force_left_ev_angstrom": 0.036, "structure_from_learned_potential": {"lattice_angstrom": [[9.567, 5.524, 0.0], [-9.567, 5.524, 0.0], [0.0, 0.0, 45.48]], "sites_fractional": [["Ga", 0.9977, 0.4949, 0.6205], ["Ga", 0.1662, 0.8392, 0.6139], ["Ga", 0.9951, 0.9945, 0.6186], ["Ga", 0.1692, 0.3358, 0.619], ["Ga", 0.3363, 0.6713, 0.6153], ["Ga", 0.3386, 0.1749, 0.6133], ["Ga", 0.5043, 0.5064, 0.6137], ["Ga", 0.6711, 0.8398, 0.6159], ["Ga", 0.5015, 0.0025, 0.6123], ["Ga", 0.6738, 0.3406, 0.6159], ["Ga", 0.8418, 0.6661, 0.618], ["Ga", 0.8395, 0.1675, 0.6186], ["N", 0.1653, 0.6669, 0.6051], ["N", 0.3355, 0.0058, 0.6005], ["N", 0.1647, 0.1664, 0.6049], ["N", 0.3336, 0.5024, 0.6025], ["N", 0.5018, 0.8344, 0.6011], ["N", 0.5065, 0.3403, 0.6012], ["N", 0.6748, 0.6724, 0.604], ["N", 0.8368, 0.0032, 0.602], ["N", 0.6725, 0.1714, 0.6039], ["N", 0.8397, 0.5016, 0.6022], ["N", 0.9985, 0.8345, 0.6014], ["N", 0.0051, 0.3353, 0.6038], ["Ga", 0.1652, 0.6654, 0.5604], ["Ga", 0.3331, 0.0004, 0.5583], ["Ga", 0.1647, 0.1663, 0.5605], ["Ga", 0.3323, 0.4995, 0.5595], ["Ga", 0.5004, 0.8327, 0.5587], ["Ga", 0.5015, 0.3343, 0.5587], ["Ga", 0.6692, 0.6683, 0.5601], ["Ga", 0.8343, 0.001, 0.5598], ["Ga", 0.6691, 0.1683, 0.5599], ["Ga", 0.835, 0.5009, 0.5598], ["Ga", 0.9988, 0.8336, 0.5594], ["Ga", 0.0007, 0.3339, 0.5608], ["N", 0.0, 0.5, 0.5457], ["N", 0.1667, 0.8333, 0.5457], ["N", 0.0, 0.0, 0.5457], ["N", 0.1667, 0.3333, 0.5457], ["N", 0.3333, 0.6667, 0.5457], ["N", 0.3333, 0.1667, 0.5457], ["N", 0.5, 0.5, 0.5457], ["N", 0.6667, 0.8333, 0.5457], ["N", 0.5, 0.0, 0.5457], ["N", 0.6667, 0.3333, 0.5457], ["N", 0.8333, 0.6667, 0.5457], ["N", 0.8333, 0.1667, 0.5457], ["Ga", 0.0, 0.5, 0.5027], ["Ga", 0.1667, 0.8333, 0.5027], ["Ga", 0.0, 0.0, 0.5027], ["Ga", 0.1667, 0.3333, 0.5027], ["Ga", 0.3333, 0.6667, 0.5027], ["Ga", 0.3333, 0.1667, 0.5027], ["Ga", 0.5, 0.5, 0.5027], ["Ga", 0.6667, 0.8333, 0.5027], ["Ga", 0.5, 0.0, 0.5027], ["Ga", 0.6667, 0.3333, 0.5027], ["Ga", 0.8333, 0.6667, 0.5027], ["Ga", 0.8333, 0.1667, 0.5027], ["N", 0.1667, 0.6667, 0.4886], ["N", 0.3333, 1.0, 0.4886], ["N", 0.1667, 0.1667, 0.4886], ["N", 0.3333, 0.5, 0.4886], ["N", 0.5, 0.8333, 0.4886], ["N", 0.5, 0.3333, 0.4886], ["N", 0.6667, 0.6667, 0.4886], ["N", 0.8333, 1.0, 0.4886], ["N", 0.6667, 0.1667, 0.4886], ["N", 0.8333, 0.5, 0.4886], ["N", 0.0, 0.8333, 0.4886], ["N", 1.0, 0.3333, 0.4886], ["Ga", 0.1667, 0.6667, 0.4456], ["Ga", 0.3333, 1.0, 0.4456], ["Ga", 0.1667, 0.1667, 0.4456], ["Ga", 0.3333, 0.5, 0.4456], ["Ga", 0.5, 0.8333, 0.4456], ["Ga", 0.5, 0.3333, 0.4456], ["Ga", 0.6667, 0.6667, 0.4456], ["Ga", 0.8333, 1.0, 0.4456], ["Ga", 0.6667, 0.1667, 0.4456], ["Ga", 0.8333, 0.5, 0.4456], ["Ga", 0.0, 0.8333, 0.4456], ["Ga", 1.0, 0.3333, 0.4456], ["N", 0.0, 0.5, 0.4315], ["N", 0.1667, 0.8333, 0.4315], ["N", 0.0, 0.0, 0.4315], ["N", 0.1667, 0.3333, 0.4315], ["N", 0.3333, 0.6667, 0.4315], ["N", 0.3333, 0.1667, 0.4315], ["N", 0.5, 0.5, 0.4315], ["N", 0.6667, 0.8333, 0.4315], ["N", 0.5, 0.0, 0.4315], ["N", 0.6667, 0.3333, 0.4315], ["N", 0.8333, 0.6667, 0.4315], ["N", 0.8333, 0.1667, 0.4315], ["Ga", 0.0, 0.5, 0.3885], ["Ga", 0.1667, 0.8333, 0.3885], ["Ga", 0.0, 0.0, 0.3885], ["Ga", 0.1667, 0.3333, 0.3885], ["Ga", 0.3333, 0.6667, 0.3885], ["Ga", 0.3333, 0.1667, 0.3885], ["Ga", 0.5, 0.5, 0.3885], ["Ga", 0.6667, 0.8333, 0.3885], ["Ga", 0.5, 0.0, 0.3885], ["Ga", 0.6667, 0.3333, 0.3885], ["Ga", 0.8333, 0.6667, 0.3885], ["Ga", 0.8333, 0.1667, 0.3885], ["N", 0.1667, 0.6667, 0.3744], ["N", 0.3333, 1.0, 0.3744], ["N", 0.1667, 0.1667, 0.3744], ["N", 0.3333, 0.5, 0.3744], ["N", 0.5, 0.8333, 0.3744], ["N", 0.5, 0.3333, 0.3744], ["N", 0.6667, 0.6667, 0.3744], ["N", 0.8333, 1.0, 0.3744], ["N", 0.6667, 0.1667, 0.3744], ["N", 0.8333, 0.5, 0.3744], ["N", 0.0, 0.8333, 0.3744], ["N", 1.0, 0.3333, 0.3744], ["H", 0.3333, 1.0, 0.352], ["H", 0.1667, 0.1667, 0.352], ["H", 0.3333, 0.5, 0.352], ["H", 0.5, 0.8333, 0.352], ["H", 0.6667, 0.6667, 0.352], ["H", 0.6667, 0.1667, 0.352], ["H", 0.8333, 0.5, 0.352], ["H", 0.0, 0.8333, 0.352], ["H", 1.0, 0.3333, 0.352], ["Ga", 0.9949, 0.4947, 0.999], ["Ga", 0.1683, 0.8308, 0.9988], ["Ga", 0.9976, 0.9954, 0.0005], ["Ga", 0.1697, 0.3375, 0.9995], ["Ga", 0.3402, 0.6629, 0.9984], ["Ga", 0.335, 0.1623, 0.0071], ["Ga", 0.5097, 0.5009, 0.0013], ["Ga", 0.6698, 0.8352, 0.9998], ["Ga", 0.5033, 0.9947, 0.9997], ["Ga", 0.6624, 0.3237, 0.997], ["Ga", 0.8363, 0.6674, 0.0008], ["Ga", 0.8377, 0.1639, 0.0017], ["N", 0.1693, 0.6622, 0.0119], ["N", 0.337, 0.9965, 0.0142], ["N", 0.1674, 0.1664, 0.0124], ["N", 0.3391, 0.4967, 0.0137], ["N", 0.5004, 0.8291, 0.0146], ["N", 0.501, 0.3296, 0.0149], ["N", 0.6708, 0.6702, 0.0145], ["N", 0.8349, 0.9973, 0.0156], ["N", 0.6695, 0.1643, 0.0136], ["N", 0.8259, 0.4948, 0.0131], ["N", 0.003, 0.8322, 0.0151], ["N", 0.0039, 0.3321, 0.0151], ["Ga", 0.1671, 0.6656, 0.0558], ["Ga", 0.3337, 0.9974, 0.0577], ["Ga", 0.1649, 0.1669, 0.0574], ["Ga", 0.3341, 0.5001, 0.0568], ["Ga", 0.5002, 0.8324, 0.057], ["Ga", 0.5023, 0.3345, 0.0579], ["Ga", 0.6679, 0.6683, 0.0572], ["Ga", 0.8329, 0.9993, 0.0576], ["Ga", 0.6671, 0.1669, 0.0566], ["Ga", 0.8321, 0.4989, 0.0563], ["Ga", 0.0003, 0.833, 0.0573], ["Ga", 0.0004, 0.3335, 0.0573], ["N", 0.0, 0.5, 0.0712], ["N", 0.1667, 0.8333, 0.0712], ["N", 0.0, 0.0, 0.0712], ["N", 0.1667, 0.3333, 0.0712], ["N", 0.3333, 0.6667, 0.0712], ["N", 0.3333, 0.1667, 0.0712], ["N", 0.5, 0.5, 0.0712], ["N", 0.6667, 0.8333, 0.0712], ["N", 0.5, 0.0, 0.0712], ["N", 0.6667, 0.3333, 0.0712], ["N", 0.8333, 0.6667, 0.0712], ["N", 0.8333, 0.1667, 0.0712], ["Ga", 0.0, 0.5, 0.1142], ["Ga", 0.1667, 0.8333, 0.1142], ["Ga", 0.0, 0.0, 0.1142], ["Ga", 0.1667, 0.3333, 0.1142], ["Ga", 0.3333, 0.6667, 0.1142], ["Ga", 0.3333, 0.1667, 0.1142], ["Ga", 0.5, 0.5, 0.1142], ["Ga", 0.6667, 0.8333, 0.1142], ["Ga", 0.5, 0.0, 0.1142], ["Ga", 0.6667, 0.3333, 0.1142], ["Ga", 0.8333, 0.6667, 0.1142], ["Ga", 0.8333, 0.1667, 0.1142], ["N", 0.1667, 0.6667, 0.1283], ["N", 0.3333, 1.0, 0.1283], ["N", 0.1667, 0.1667, 0.1283], ["N", 0.3333, 0.5, 0.1283], ["N", 0.5, 0.8333, 0.1283], ["N", 0.5, 0.3333, 0.1283], ["N", 0.6667, 0.6667, 0.1283], ["N", 0.8333, 1.0, 0.1283], ["N", 0.6667, 0.1667, 0.1283], ["N", 0.8333, 0.5, 0.1283], ["N", 0.0, 0.8333, 0.1283], ["N", 1.0, 0.3333, 0.1283], ["Ga", 0.1667, 0.6667, 0.1713], ["Ga", 0.3333, 1.0, 0.1713], ["Ga", 0.1667, 0.1667, 0.1713], ["Ga", 0.3333, 0.5, 0.1713], ["Ga", 0.5, 0.8333, 0.1713], ["Ga", 0.5, 0.3333, 0.1713], ["Ga", 0.6667, 0.6667, 0.1713], ["Ga", 0.8333, 1.0, 0.1713], ["Ga", 0.6667, 0.1667, 0.1713], ["Ga", 0.8333, 0.5, 0.1713], ["Ga", 0.0, 0.8333, 0.1713], ["Ga", 1.0, 0.3333, 0.1713], ["N", 0.0, 0.5, 0.1854], ["N", 0.1667, 0.8333, 0.1854], ["N", 0.0, 0.0, 0.1854], ["N", 0.1667, 0.3333, 0.1854], ["N", 0.3333, 0.6667, 0.1854], ["N", 0.3333, 0.1667, 0.1854], ["N", 0.5, 0.5, 0.1854], ["N", 0.6667, 0.8333, 0.1854], ["N", 0.5, 0.0, 0.1854], ["N", 0.6667, 0.3333, 0.1854], ["N", 0.8333, 0.6667, 0.1854], ["N", 0.8333, 0.1667, 0.1854], ["Ga", 0.0, 0.5, 0.2284], ["Ga", 0.1667, 0.8333, 0.2284], ["Ga", 0.0, 0.0, 0.2284], ["Ga", 0.1667, 0.3333, 0.2284], ["Ga", 0.3333, 0.6667, 0.2284], ["Ga", 0.3333, 0.1667, 0.2284], ["Ga", 0.5, 0.5, 0.2284], ["Ga", 0.6667, 0.8333, 0.2284], ["Ga", 0.5, 0.0, 0.2284], ["Ga", 0.6667, 0.3333, 0.2284], ["Ga", 0.8333, 0.6667, 0.2284], ["Ga", 0.8333, 0.1667, 0.2284], ["N", 0.1667, 0.6667, 0.2425], ["N", 0.3333, 1.0, 0.2425], ["N", 0.1667, 0.1667, 0.2425], ["N", 0.3333, 0.5, 0.2425], ["N", 0.5, 0.8333, 0.2425], ["N", 0.5, 0.3333, 0.2425], ["N", 0.6667, 0.6667, 0.2425], ["N", 0.8333, 1.0, 0.2425], ["N", 0.6667, 0.1667, 0.2425], ["N", 0.8333, 0.5, 0.2425], ["N", 0.0, 0.8333, 0.2425], ["N", 1.0, 0.3333, 0.2425], ["H", 0.3333, 1.0, 0.2649], ["H", 0.1667, 0.1667, 0.2649], ["H", 0.3333, 0.5, 0.2649], ["H", 0.5, 0.8333, 0.2649], ["H", 0.6667, 0.6667, 0.2649], ["H", 0.6667, 0.1667, 0.2649], ["H", 0.8333, 0.5, 0.2649], ["H", 0.0, 0.8333, 0.2649], ["H", 1.0, 0.3333, 0.2649], ["O", 0.2479, 0.5603, 0.9061], ["Al", 0.0056, 0.829, 0.6735], ["O", 0.4291, 0.7808, 0.854], ["O", 0.5638, 0.6735, 0.7038], ["Al", 0.349, 0.1548, 0.8308], ["O", 0.1975, 0.3013, 0.7675], ["Al", 0.8472, 0.0308, 0.8427], ["Al", 0.7332, 0.2638, 0.7352], ["Al", 0.5688, 0.7487, 0.8369], ["O", 0.7984, 0.3089, 0.6996], ["O", 0.2205, 0.3574, 0.8743], ["O", 0.7057, 0.8626, 0.862], ["O", 0.6771, 0.3855, 0.6561], ["O", 0.3757, 0.6835, 0.6569], ["Al", 0.1572, 0.8431, 0.7398], ["Be", 0.5789, 0.1366, 0.8191], ["Al", 0.1742, 0.298, 0.697], ["O", 0.9689, 0.9756, 0.9601], ["O", 0.514, 0.9722, 0.9599], ["Al", 0.3103, 0.2592, 0.8952], ["O", 0.5021, 0.5908, 0.8608], ["O", 0.1874, 0.1225, 0.8136], ["O", 0.0031, 0.8488, 0.9076], ["O", 0.7964, 0.7187, 0.7587], ["Al", 0.8967, 0.1124, 0.729], ["O", 0.7471, 0.2652, 0.8188], ["Al", 0.8357, 0.6882, 0.8286], ["Al", 0.3625, 0.4319, 0.8501], ["Al", 0.9862, 0.3215, 0.9477], ["O", 0.5489, 0.0265, 0.7911], ["O", 0.6796, 0.6885, 0.8158], ["Al", 0.0762, 0.9478, 0.8337], ["Al", 0.5046, 0.8571, 0.6693], ["O", 0.0083, 0.4138, 0.8545], ["Al", 0.0611, 0.7503, 0.8841], ["Al", 0.4891, 0.515, 0.7224], ["O", 0.1697, 0.9005, 0.6522], ["O", 0.9748, 0.0557, 0.7549], ["O", 0.5667, 0.4959, 0.9633], ["O", 0.0048, 0.255, 0.7059], ["O", 0.3976, 0.6626, 0.9592], ["O", 0.5153, 0.8984, 0.7068], ["O", 0.0476, 0.6758, 0.7576], ["Al", 0.3213, 0.4829, 0.777], ["O", 0.654, 0.8546, 0.7574], ["Al", 0.1486, 0.2495, 0.805], ["O", 0.4908, 0.5408, 0.7607], ["O", 0.2504, 0.9789, 0.8414], ["O", 0.7559, 0.9772, 0.8101], ["Al", 0.3566, 0.7335, 0.8904], ["Be", 0.3627, 0.7286, 0.7939], ["Al", 0.832, 0.4157, 0.7967], ["Al", 0.6746, 0.8551, 0.9], ["O", 0.8212, 0.5605, 0.7114], ["O", 0.9675, 0.5794, 0.8953], ["Al", 0.3367, 0.8778, 0.8455], ["O", 0.3385, 0.9161, 0.7495], ["O", 0.6616, 0.1295, 0.9137], ["Al", 0.8253, 0.2885, 0.8539], ["O", 0.2183, 0.1803, 0.7131], ["Be", 0.8385, 0.9976, 0.95], ["O", 0.9438, 0.439, 0.9619], ["Al", 0.1034, 0.4121, 0.8861], ["O", 0.6645, 0.8829, 0.6551], ["O", 0.4547, 0.2147, 0.9064], ["O", 0.2432, 0.7997, 0.8811], ["O", 0.8688, 0.1511, 0.9618], ["O", 0.1128, 0.9479, 0.7605], ["O", 0.9437, 0.9446, 0.6583], ["Al", 0.0011, 0.0061, 0.8968], ["O", 0.076, 0.8311, 0.7068], ["O", 0.4542, 0.968, 0.6521], ["O", 0.292, 0.4231, 0.8149], ["O", 0.2601, 0.7661, 0.8102], ["O", 0.5091, 0.8224, 0.9125], ["Al", 0.3161, 0.5032, 0.9368], ["O", 0.8525, 0.6982, 0.9598], ["O", 0.8388, 0.0028, 0.9127], ["O", 0.7987, 0.972, 0.7047], ["O", 0.3854, 0.1923, 0.6539], ["Al", 0.6993, 0.6183, 0.9391], ["O", 0.5494, 0.1558, 0.7375], ["O", 0.681, 0.8621, 0.9591], ["Al", 0.8367, 0.4799, 0.6801], ["O", 0.8633, 0.1523, 0.658], ["Be", 0.6391, 0.622, 0.8773], ["O", 0.0122, 0.4583, 0.7981], ["Al", 0.5262, 0.3477, 0.9353], ["O", 0.6866, 0.4752, 0.9191], ["Al", 0.6355, 0.8415, 0.7189], ["Al", 0.3975, 0.1938, 0.7214], ["Al", 0.6891, 0.0078, 0.7793], ["Al", 0.5173, 0.3584, 0.6685], ["O", 0.9955, 0.2222, 0.82], ["Al", 0.17, 0.1312, 0.7521], ["Al", 0.6302, 0.7021, 0.7796], ["O", 0.8964, 0.6619, 0.6565], ["Be", 0.4476, 0.9853, 0.7225], ["Al", 0.7921, 0.4993, 0.8885], ["O", 0.7817, 0.1434, 0.751], ["O", 0.0028, 0.7747, 0.8498], ["Be", 0.8236, 0.9927, 0.6697], ["O", 0.9584, 0.4424, 0.6596], ["O", 0.3887, 0.2873, 0.8569], ["O", 0.3711, 0.0448, 0.7015], ["O", 0.7454, 0.5912, 0.8632], ["Al", 0.4409, 0.0838, 0.7717], ["O", 0.3902, 0.3982, 0.923], ["O", 0.8505, 0.5744, 0.8043], ["Al", 0.3695, 0.5339, 0.672], ["O", 0.2648, 0.6049, 0.7721], ["Be", 0.9056, 0.2849, 0.6799], ["O", 0.8103, 0.1354, 0.8672], ["O", 0.1584, 0.1298, 0.9091], ["O", 0.2099, 0.3695, 0.6595], ["O", 0.1668, 0.3793, 0.9587], ["O", 0.6691, 0.6971, 0.9088], ["Al", 0.9374, 0.8874, 0.7702], ["Al", 0.8575, 0.5943, 0.7485], ["O", 0.9678, 0.2938, 0.9098], ["O", 0.786, 0.4073, 0.7593], ["Be", 0.8168, 0.1471, 0.9022], ["Be", 0.0269, 0.3728, 0.823], ["O", 0.7185, 0.3285, 0.8745], ["O", 0.5781, 0.2464, 0.9598], ["O", 0.9415, 0.8659, 0.8076], ["O", 0.5026, 0.3682, 0.7071], ["Be", 0.5214, 0.8328, 0.9481], ["O", 0.1577, 0.8563, 0.9604], ["Be", 0.5893, 0.1163, 0.9441], ["Al", 0.5673, 0.1699, 0.8864], ["Al", 0.3354, 0.0189, 0.6654], ["O", 0.3182, 0.4638, 0.708], ["Al", 0.1269, 0.6308, 0.7865], ["O", 0.9887, 0.0135, 0.8582], ["O", 0.4762, 0.1862, 0.8053], ["O", 0.5062, 0.0687, 0.8528], ["Al", 0.0106, 0.8481, 0.9464], ["O", 0.4897, 0.4919, 0.6549], ["O", 0.3474, 0.1708, 0.7578], ["O", 0.4895, 0.7182, 0.801]]}, "structure_after_r2scan": {"lattice_angstrom": [[9.567, 5.524, 0.0], [-9.567, 5.524, 0.0], [0.0, 0.0, 45.48]], "sites_fractional": [["Ga", 0.9948, 0.4941, 0.621], ["Ga", 0.1642, 0.8389, 0.6141], ["Ga", 0.9931, 0.994, 0.6189], ["Ga", 0.168, 0.3365, 0.6196], ["Ga", 0.3345, 0.6707, 0.6158], ["Ga", 0.3367, 0.1745, 0.6136], ["Ga", 0.5021, 0.506, 0.6143], ["Ga", 0.669, 0.8398, 0.6164], ["Ga", 0.4991, 0.0021, 0.6128], ["Ga", 0.6712, 0.3404, 0.6165], ["Ga", 0.8397, 0.6656, 0.6182], ["Ga", 0.8377, 0.1673, 0.619], ["N", 0.1635, 0.6666, 0.6052], ["N", 0.3338, 0.0056, 0.6005], ["N", 0.163, 0.1667, 0.605], ["N", 0.3323, 0.5025, 0.6026], ["N", 0.4999, 0.8343, 0.6012], ["N", 0.5045, 0.3402, 0.6013], ["N", 0.6726, 0.6721, 0.6042], ["N", 0.8349, 0.0029, 0.6022], ["N", 0.6702, 0.1711, 0.6041], ["N", 0.8374, 0.5009, 0.6023], ["N", 0.9966, 0.8342, 0.6015], ["N", 0.0034, 0.3351, 0.604], ["Ga", 0.165, 0.6653, 0.5607], ["Ga", 0.3331, 0.0005, 0.5584], ["Ga", 0.1644, 0.1664, 0.5608], ["Ga", 0.3322, 0.4995, 0.5598], ["Ga", 0.5003, 0.8328, 0.559], ["Ga", 0.5014, 0.3344, 0.5589], ["Ga", 0.669, 0.6683, 0.5604], ["Ga", 0.8341, 0.001, 0.5601], ["Ga", 0.6688, 0.1684, 0.5603], ["Ga", 0.8348, 0.5008, 0.5601], ["Ga", 0.9985, 0.8336, 0.5595], ["Ga", 0.0006, 0.3339, 0.5611], ["N", 0.0, 0.5, 0.5457], ["N", 0.1667, 0.8333, 0.5457], ["N", 0.0, 0.0, 0.5457], ["N", 0.1667, 0.3333, 0.5457], ["N", 0.3333, 0.6667, 0.5457], ["N", 0.3333, 0.1667, 0.5457], ["N", 0.5, 0.5, 0.5457], ["N", 0.6667, 0.8333, 0.5457], ["N", 0.5, 0.0, 0.5457], ["N", 0.6667, 0.3333, 0.5457], ["N", 0.8333, 0.6667, 0.5457], ["N", 0.8333, 0.1667, 0.5457], ["Ga", 0.0, 0.5, 0.5027], ["Ga", 0.1667, 0.8333, 0.5027], ["Ga", 0.0, 0.0, 0.5027], ["Ga", 0.1667, 0.3333, 0.5027], ["Ga", 0.3333, 0.6667, 0.5027], ["Ga", 0.3333, 0.1667, 0.5027], ["Ga", 0.5, 0.5, 0.5027], ["Ga", 0.6667, 0.8333, 0.5027], ["Ga", 0.5, 0.0, 0.5027], ["Ga", 0.6667, 0.3333, 0.5027], ["Ga", 0.8333, 0.6667, 0.5027], ["Ga", 0.8333, 0.1667, 0.5027], ["N", 0.1667, 0.6667, 0.4886], ["N", 0.3333, 1.0, 0.4886], ["N", 0.1667, 0.1667, 0.4886], ["N", 0.3333, 0.5, 0.4886], ["N", 0.5, 0.8333, 0.4886], ["N", 0.5, 0.3333, 0.4886], ["N", 0.6667, 0.6667, 0.4886], ["N", 0.8333, 1.0, 0.4886], ["N", 0.6667, 0.1667, 0.4886], ["N", 0.8333, 0.5, 0.4886], ["N", 0.0, 0.8333, 0.4886], ["N", 1.0, 0.3333, 0.4886], ["Ga", 0.1667, 0.6667, 0.4456], ["Ga", 0.3333, 1.0, 0.4456], ["Ga", 0.1667, 0.1667, 0.4456], ["Ga", 0.3333, 0.5, 0.4456], ["Ga", 0.5, 0.8333, 0.4456], ["Ga", 0.5, 0.3333, 0.4456], ["Ga", 0.6667, 0.6667, 0.4456], ["Ga", 0.8333, 1.0, 0.4456], ["Ga", 0.6667, 0.1667, 0.4456], ["Ga", 0.8333, 0.5, 0.4456], ["Ga", 0.0, 0.8333, 0.4456], ["Ga", 1.0, 0.3333, 0.4456], ["N", 0.0, 0.5, 0.4315], ["N", 0.1667, 0.8333, 0.4315], ["N", 0.0, 0.0, 0.4315], ["N", 0.1667, 0.3333, 0.4315], ["N", 0.3333, 0.6667, 0.4315], ["N", 0.3333, 0.1667, 0.4315], ["N", 0.5, 0.5, 0.4315], ["N", 0.6667, 0.8333, 0.4315], ["N", 0.5, 0.0, 0.4315], ["N", 0.6667, 0.3333, 0.4315], ["N", 0.8333, 0.6667, 0.4315], ["N", 0.8333, 0.1667, 0.4315], ["Ga", 0.0, 0.5, 0.3885], ["Ga", 0.1667, 0.8333, 0.3885], ["Ga", 0.0, 0.0, 0.3885], ["Ga", 0.1667, 0.3333, 0.3885], ["Ga", 0.3333, 0.6667, 0.3885], ["Ga", 0.3333, 0.1667, 0.3885], ["Ga", 0.5, 0.5, 0.3885], ["Ga", 0.6667, 0.8333, 0.3885], ["Ga", 0.5, 0.0, 0.3885], ["Ga", 0.6667, 0.3333, 0.3885], ["Ga", 0.8333, 0.6667, 0.3885], ["Ga", 0.8333, 0.1667, 0.3885], ["N", 0.1667, 0.6667, 0.3744], ["N", 0.3333, 1.0, 0.3744], ["N", 0.1667, 0.1667, 0.3744], ["N", 0.3333, 0.5, 0.3744], ["N", 0.5, 0.8333, 0.3744], ["N", 0.5, 0.3333, 0.3744], ["N", 0.6667, 0.6667, 0.3744], ["N", 0.8333, 1.0, 0.3744], ["N", 0.6667, 0.1667, 0.3744], ["N", 0.8333, 0.5, 0.3744], ["N", 0.0, 0.8333, 0.3744], ["N", 1.0, 0.3333, 0.3744], ["H", 0.3333, 1.0, 0.352], ["H", 0.1667, 0.1667, 0.352], ["H", 0.3333, 0.5, 0.352], ["H", 0.5, 0.8333, 0.352], ["H", 0.6667, 0.6667, 0.352], ["H", 0.6667, 0.1667, 0.352], ["H", 0.8333, 0.5, 0.352], ["H", 0.0, 0.8333, 0.352], ["H", 1.0, 0.3333, 0.352], ["Ga", 0.9916, 0.4939, 0.9991], ["Ga", 0.1653, 0.8308, 0.9987], ["Ga", 0.9949, 0.9951, 0.0003], ["Ga", 0.1669, 0.3376, 0.9994], ["Ga", 0.3375, 0.6625, 0.9985], ["Ga", 0.3341, 0.1628, 0.006], ["Ga", 0.507, 0.5006, 0.0012], ["Ga", 0.667, 0.8348, 0.9998], ["Ga", 0.5003, 0.9941, 0.9998], ["Ga", 0.6593, 0.3233, 0.9968], ["Ga", 0.8333, 0.6669, 0.0006], ["Ga", 0.8351, 0.1634, 0.0018], ["N", 0.1667, 0.662, 0.0118], ["N", 0.3343, 0.9963, 0.0141], ["N", 0.1659, 0.1664, 0.0121], ["N", 0.3367, 0.4965, 0.0138], ["N", 0.4981, 0.8286, 0.0147], ["N", 0.4994, 0.3299, 0.015], ["N", 0.6685, 0.6699, 0.0145], ["N", 0.8326, 0.997, 0.0157], ["N", 0.6669, 0.1639, 0.0135], ["N", 0.8234, 0.4947, 0.0132], ["N", 0.0001, 0.8318, 0.0151], ["N", 0.0016, 0.3317, 0.0152], ["Ga", 0.1668, 0.6657, 0.0557], ["Ga", 0.3335, 0.9977, 0.0574], ["Ga", 0.1649, 0.1669, 0.057], ["Ga", 0.3338, 0.5, 0.0567], ["Ga", 0.4999, 0.8324, 0.057], ["Ga", 0.5019, 0.3344, 0.0577], ["Ga", 0.6678, 0.6683, 0.0571], ["Ga", 0.8327, 0.9992, 0.0576], ["Ga", 0.6669, 0.1669, 0.0565], ["Ga", 0.8316, 0.499, 0.0562], ["Ga", 0.9998, 0.8328, 0.0571], ["Ga", 0.0001, 0.3334, 0.0573], ["N", 0.0, 0.5, 0.0712], ["N", 0.1667, 0.8333, 0.0712], ["N", 0.0, 0.0, 0.0712], ["N", 0.1667, 0.3333, 0.0712], ["N", 0.3333, 0.6667, 0.0712], ["N", 0.3333, 0.1667, 0.0712], ["N", 0.5, 0.5, 0.0712], ["N", 0.6667, 0.8333, 0.0712], ["N", 0.5, 0.0, 0.0712], ["N", 0.6667, 0.3333, 0.0712], ["N", 0.8333, 0.6667, 0.0712], ["N", 0.8333, 0.1667, 0.0712], ["Ga", 0.0, 0.5, 0.1142], ["Ga", 0.1667, 0.8333, 0.1142], ["Ga", 0.0, 0.0, 0.1142], ["Ga", 0.1667, 0.3333, 0.1142], ["Ga", 0.3333, 0.6667, 0.1142], ["Ga", 0.3333, 0.1667, 0.1142], ["Ga", 0.5, 0.5, 0.1142], ["Ga", 0.6667, 0.8333, 0.1142], ["Ga", 0.5, 0.0, 0.1142], ["Ga", 0.6667, 0.3333, 0.1142], ["Ga", 0.8333, 0.6667, 0.1142], ["Ga", 0.8333, 0.1667, 0.1142], ["N", 0.1667, 0.6667, 0.1283], ["N", 0.3333, 1.0, 0.1283], ["N", 0.1667, 0.1667, 0.1283], ["N", 0.3333, 0.5, 0.1283], ["N", 0.5, 0.8333, 0.1283], ["N", 0.5, 0.3333, 0.1283], ["N", 0.6667, 0.6667, 0.1283], ["N", 0.8333, 1.0, 0.1283], ["N", 0.6667, 0.1667, 0.1283], ["N", 0.8333, 0.5, 0.1283], ["N", 0.0, 0.8333, 0.1283], ["N", 1.0, 0.3333, 0.1283], ["Ga", 0.1667, 0.6667, 0.1713], ["Ga", 0.3333, 1.0, 0.1713], ["Ga", 0.1667, 0.1667, 0.1713], ["Ga", 0.3333, 0.5, 0.1713], ["Ga", 0.5, 0.8333, 0.1713], ["Ga", 0.5, 0.3333, 0.1713], ["Ga", 0.6667, 0.6667, 0.1713], ["Ga", 0.8333, 1.0, 0.1713], ["Ga", 0.6667, 0.1667, 0.1713], ["Ga", 0.8333, 0.5, 0.1713], ["Ga", 0.0, 0.8333, 0.1713], ["Ga", 1.0, 0.3333, 0.1713], ["N", 0.0, 0.5, 0.1854], ["N", 0.1667, 0.8333, 0.1854], ["N", 0.0, 0.0, 0.1854], ["N", 0.1667, 0.3333, 0.1854], ["N", 0.3333, 0.6667, 0.1854], ["N", 0.3333, 0.1667, 0.1854], ["N", 0.5, 0.5, 0.1854], ["N", 0.6667, 0.8333, 0.1854], ["N", 0.5, 0.0, 0.1854], ["N", 0.6667, 0.3333, 0.1854], ["N", 0.8333, 0.6667, 0.1854], ["N", 0.8333, 0.1667, 0.1854], ["Ga", 0.0, 0.5, 0.2284], ["Ga", 0.1667, 0.8333, 0.2284], ["Ga", 0.0, 0.0, 0.2284], ["Ga", 0.1667, 0.3333, 0.2284], ["Ga", 0.3333, 0.6667, 0.2284], ["Ga", 0.3333, 0.1667, 0.2284], ["Ga", 0.5, 0.5, 0.2284], ["Ga", 0.6667, 0.8333, 0.2284], ["Ga", 0.5, 0.0, 0.2284], ["Ga", 0.6667, 0.3333, 0.2284], ["Ga", 0.8333, 0.6667, 0.2284], ["Ga", 0.8333, 0.1667, 0.2284], ["N", 0.1667, 0.6667, 0.2425], ["N", 0.3333, 1.0, 0.2425], ["N", 0.1667, 0.1667, 0.2425], ["N", 0.3333, 0.5, 0.2425], ["N", 0.5, 0.8333, 0.2425], ["N", 0.5, 0.3333, 0.2425], ["N", 0.6667, 0.6667, 0.2425], ["N", 0.8333, 1.0, 0.2425], ["N", 0.6667, 0.1667, 0.2425], ["N", 0.8333, 0.5, 0.2425], ["N", 0.0, 0.8333, 0.2425], ["N", 1.0, 0.3333, 0.2425], ["H", 0.3333, 1.0, 0.2649], ["H", 0.1667, 0.1667, 0.2649], ["H", 0.3333, 0.5, 0.2649], ["H", 0.5, 0.8333, 0.2649], ["H", 0.6667, 0.6667, 0.2649], ["H", 0.6667, 0.1667, 0.2649], ["H", 0.8333, 0.5, 0.2649], ["H", 0.0, 0.8333, 0.2649], ["H", 1.0, 0.3333, 0.2649], ["O", 0.2374, 0.5611, 0.9068], ["Al", 0.0019, 0.8288, 0.6735], ["O", 0.4167, 0.7778, 0.8545], ["O", 0.5529, 0.6713, 0.7037], ["Al", 0.3351, 0.1539, 0.8304], ["O", 0.1892, 0.302, 0.7673], ["Al", 0.8353, 0.0277, 0.8429], ["Al", 0.7249, 0.2624, 0.7353], ["Al", 0.5555, 0.7443, 0.8374], ["O", 0.7913, 0.3077, 0.6997], ["O", 0.2096, 0.3571, 0.8751], ["O", 0.694, 0.8614, 0.862], ["O", 0.6725, 0.386, 0.6564], ["O", 0.3727, 0.6835, 0.6572], ["Al", 0.1491, 0.8417, 0.74], ["Be", 0.5678, 0.1349, 0.8193], ["Al", 0.1682, 0.2986, 0.6974], ["O", 0.9612, 0.9723, 0.9603], ["O", 0.507, 0.9703, 0.9601], ["Al", 0.3007, 0.258, 0.8953], ["O", 0.4902, 0.5869, 0.8614], ["O", 0.1743, 0.1212, 0.8132], ["O", 0.9944, 0.8486, 0.9076], ["O", 0.7869, 0.7185, 0.7586], ["Al", 0.8898, 0.1125, 0.7295], ["O", 0.7361, 0.2643, 0.8187], ["Al", 0.8243, 0.686, 0.8285], ["Al", 0.3488, 0.4298, 0.8503], ["Al", 0.9794, 0.3196, 0.9477], ["O", 0.5396, 0.0251, 0.7914], ["O", 0.6686, 0.6879, 0.8165], ["Al", 0.0646, 0.9452, 0.8337], ["Al", 0.4999, 0.8571, 0.6697], ["O", 0.9977, 0.4151, 0.8551], ["Al", 0.0506, 0.7489, 0.884], ["Al", 0.4829, 0.5145, 0.7234], ["O", 0.1657, 0.9021, 0.6519], ["O", 0.9671, 0.0567, 0.7555], ["O", 0.5616, 0.4947, 0.9632], ["O", 0.9983, 0.2547, 0.7061], ["O", 0.392, 0.6615, 0.9594], ["O", 0.5093, 0.8982, 0.7071], ["O", 0.0378, 0.6756, 0.7578], ["Al", 0.3112, 0.4835, 0.7772], ["O", 0.6443, 0.8535, 0.7576], ["Al", 0.1359, 0.2489, 0.8046], ["O", 0.4817, 0.5409, 0.7614], ["O", 0.2394, 0.9792, 0.8419], ["O", 0.7521, 0.9804, 0.8096], ["Al", 0.3461, 0.7339, 0.8908], ["Be", 0.3541, 0.7305, 0.794], ["Al", 0.8216, 0.4149, 0.7967], ["Al", 0.6655, 0.8531, 0.8999], ["O", 0.814, 0.5609, 0.7116], ["O", 0.9576, 0.5796, 0.8961], ["Al", 0.3268, 0.8777, 0.8457], ["O", 0.3301, 0.915, 0.7496], ["O", 0.652, 0.1278, 0.9138], ["Al", 0.8158, 0.2855, 0.8534], ["O", 0.2111, 0.1795, 0.7132], ["Be", 0.8318, 0.9959, 0.9498], ["O", 0.9356, 0.4351, 0.9624], ["Al", 0.093, 0.4127, 0.8864], ["O", 0.66, 0.8834, 0.6554], ["O", 0.4456, 0.2129, 0.9065], ["O", 0.2332, 0.8005, 0.8815], ["O", 0.8643, 0.1496, 0.962], ["O", 0.1024, 0.9461, 0.7598], ["O", 0.9396, 0.9448, 0.6585], ["Al", 0.9926, 0.0057, 0.8967], ["O", 0.076, 0.8295, 0.7061], ["O", 0.4485, 0.9666, 0.6523], ["O", 0.279, 0.4234, 0.8151], ["O", 0.2508, 0.7674, 0.8103], ["O", 0.5003, 0.8202, 0.9127], ["Al", 0.3089, 0.5034, 0.9365], ["O", 0.8465, 0.6961, 0.9597], ["O", 0.83, 0.0007, 0.9128], ["O", 0.7921, 0.9711, 0.7051], ["O", 0.3827, 0.1924, 0.6541], ["Al", 0.6929, 0.6164, 0.9388], ["O", 0.5416, 0.1551, 0.7382], ["O", 0.6748, 0.8619, 0.9593], ["Al", 0.8311, 0.4793, 0.6806], ["O", 0.858, 0.1515, 0.6584], ["Be", 0.628, 0.6175, 0.8774], ["O", 0.0031, 0.462, 0.7989], ["Al", 0.5184, 0.3458, 0.9351], ["O", 0.6787, 0.4727, 0.919], ["Al", 0.6285, 0.8403, 0.7193], ["Al", 0.3897, 0.1929, 0.7218], ["Al", 0.6799, 0.0072, 0.7794], ["Al", 0.5129, 0.3581, 0.6692], ["O", 0.9873, 0.2273, 0.8205], ["Al", 0.1618, 0.1304, 0.7523], ["Al", 0.6208, 0.7027, 0.7803], ["O", 0.8928, 0.6621, 0.6566], ["Be", 0.4406, 0.985, 0.723], ["Al", 0.7833, 0.4969, 0.8881], ["O", 0.773, 0.142, 0.751], ["O", 0.9914, 0.7719, 0.8499], ["Be", 0.8185, 0.9923, 0.6702], ["O", 0.953, 0.4419, 0.66], ["O", 0.3749, 0.2851, 0.857], ["O", 0.3675, 0.0466, 0.7017], ["O", 0.7349, 0.5882, 0.8633], ["Al", 0.4317, 0.0824, 0.7721], ["O", 0.3815, 0.3966, 0.9233], ["O", 0.8343, 0.571, 0.8037], ["Al", 0.3695, 0.537, 0.6733], ["O", 0.2558, 0.6063, 0.7722], ["Be", 0.8996, 0.2841, 0.6804], ["O", 0.8014, 0.134, 0.8674], ["O", 0.1492, 0.1287, 0.9095], ["O", 0.2074, 0.3717, 0.66], ["O", 0.1608, 0.3797, 0.9589], ["O", 0.6614, 0.6956, 0.9088], ["Al", 0.9281, 0.8867, 0.7702], ["Al", 0.8477, 0.5931, 0.749], ["O", 0.9586, 0.2922, 0.91], ["O", 0.7783, 0.4061, 0.7592], ["Be", 0.8069, 0.1463, 0.9023], ["Be", 0.0222, 0.3785, 0.8236], ["O", 0.7101, 0.3256, 0.8746], ["O", 0.5683, 0.2437, 0.9602], ["O", 0.9317, 0.8625, 0.8075], ["O", 0.496, 0.3678, 0.7077], ["Be", 0.5148, 0.8315, 0.9481], ["O", 0.1514, 0.8564, 0.9604], ["Be", 0.5791, 0.1137, 0.9439], ["Al", 0.5578, 0.1677, 0.8861], ["Al", 0.3305, 0.0187, 0.6658], ["O", 0.312, 0.4624, 0.7088], ["Al", 0.1184, 0.6323, 0.7866], ["O", 0.9779, 0.0119, 0.8583], ["O", 0.4646, 0.1838, 0.8057], ["O", 0.4972, 0.0653, 0.8529], ["Al", 0.0041, 0.8467, 0.9461], ["O", 0.4854, 0.4911, 0.6553], ["O", 0.3385, 0.1694, 0.7581], ["O", 0.4804, 0.7198, 0.8014]]}, "definitions": "The barrier for holes is the channel's valence edge less the insulator's, and that for electrons is the insulator's conduction edge less the channel's. By our own rule, the glass's valence edge passes over one filled level for every 20 anions, which in oxides usually puts it 0.2 to 0.7 eV under the highest, and with nitrogen can put it further. Its conduction edge passes over up to as many empty levels that are spread over fewer than ten atoms.", "run_times": ["r²SCAN and HSE06 on the channel's crystal (4 atoms): 11 s on 16 vCPUs (Intel Xeon).", "melt, quench and vibrations of the glass with PET-MAD, 6 runs (132 atoms): 2,837 to 5,105 s each on 4 vCPUs (AMD EPYC).", "r²SCAN relaxation of the glass in the DFT code, 6 runs (132 atoms): 118 to 275 s each on 16 vCPUs (AMD EPYC).", "levels of the glass in the DFT code, once with HSE06 and twice with dielectric-dependent PBE0, 6 runs (132 atoms): 145 to 341 s each on 16 vCPUs (AMD EPYC, Intel Xeon).", "melt and quench of the insulator on the channel with PET-MAD, 10 runs (309 atoms): 724 to 2,104 s each on 16 vCPUs (AMD EPYC, Intel Xeon).", "r²SCAN relaxation of the stack in the DFT code, 10 runs (399 atoms): 314 to 657 s each on 16 vCPUs (AMD EPYC, Intel Xeon)."]}